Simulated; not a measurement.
{"material": "amorphous SiO₂/largely crystalline HfO₂ with an oxide layer of 50% Al and 50% Tm", "family": "dipole layers between amorphous silica and largely crystalline hafnia", "design": {"dopant": "Tm", "codopant": "Al", "share": 50}, "added_cations_1e14_per_cm2": {"Al": 3.63, "Tm": 3.63}, "method": "Learned potentials made this structure. NEP89 quenched the two films, and PET-MAD relaxed them, and then, with every mass set to 25 u, melted the middle of the stack at 5000 K, held it at 3200 K for 4.5 ps, cooled it to 1400 K in 9 ps and then to 100 K, and relaxed it. r²SCAN in our DFT code at 500 eV (PAW, Γ point, dipole correction) then relaxed it for up to 12 steps, towards 0.12 eV/Å. Atoms tagged 0 stayed where the potentials put them, and those tagged 2 moved as one body. The undoped stacks' and crystalline oxides' values were calculated beforehand in our DFT code, with the same PAW files. A threshold shift is the vacuum step of a blank, which is the same stack with a layer of HfO₂, less this stack's. The learned potential is poor for open 4f shells, so it melted Lu in place of Tm, and only the DFT relaxation tells the two apart. There Tm is trivalent, with its 4f electrons held in the core, so their levels are left out of the gap.", "check_against_measurements": "This method missed its check: for six elements, differences between mean shifts were 0.32 V off, where 0.25 was allowed and predicting no change gives 0.44. That supports a large change's direction, and not its size. The other quantities are unchecked. Measured with Al alone, in other stacks: +40 mV for each 10¹⁴/cm² (Suarez-Segovia et al., IEEE Electron Device Letters), and +0.12 V for 0.56 nm of its oxide (Zheng et al., IEEE Transactions on Electron Devices, 2022). No measured shift was compared for Tm.", "limits": "There is no silicon channel, gate metal or fixed charge, and the layer was put at the interface by hand. The potentials have no explicit long-range electrostatics. PET-MAD's energies favour large dipoles more than r²SCAN's do, so it probably exaggerates differences between layers. The slab's free faces can set its gap. The melt's height is fixed by an assumed volume for each oxide, which the added thickness mostly repeats.", "note": "This is one small glass. Its step scatters from glass to glass by 0.6 to 1.2 V, depending on the layer, so only the mean of many is a prediction. A state's shares are as our DFT code divides it among the atoms, and another division would give other shares.", "caution": "Some of these results are doubtful; see the notes after them.", "zero_of_the_shifts": "The blank only adds HfO₂ to HfO₂, which should shift nothing, yet its vacuum step lies 0.26 ± 0.05 V from that of the stack with no layer, for an unknown cause. So the zero of these shifts is unsure by about that much, and those from the blank were mostly more negative than the measured ones. This layer's mean shift is negative from the blank and positive from the stack with no layer, so the calculation doesn't show which way it moves a threshold.", "threshold_shift_of_all_cells_V": {"mean": -0.088, "standard_error": 0.086, "cells": 127, "mean_from_the_stack_with_no_layer": 0.173}, "r2SCAN": {"vacuum_step_hafnia_less_silica_eV": -0.962, "slab_gap_eV": 4.213, "highest_filled_state_shares": {"Si": 0.0, "O": 0.96, "Hf": 0.04, "Tm": 0.0, "Al": 0.0}, "lowest_empty_state_shares": {"Si": 0.01, "O": 0.36, "Hf": 0.61, "Tm": 0.02, "Al": 0.0}, "threshold_shift_V": -0.457, "largest_force_left_eV_per_angstrom": 0.053, "dopants": {"Al": {"effective_coordination_number": 3.94, "oxygen_bond_angstrom": 1.765, "share_of_its_oxygens_on_Si": 0.64, "share_of_its_oxygens_on_Hf": 0.43}, "Tm": {"effective_coordination_number": 6.02, "oxygen_bond_angstrom": 2.26, "share_of_its_oxygens_on_Si": 0.53, "share_of_its_oxygens_on_Hf": 0.68}}, "Si_O_Si_bridges": 39, "oxygens_on_one_Si": 18, "O_O_bonds": 0}, "structure_from_the_learned_potentials": {"cell_angstrom": [10.5, 10.5, 29.0], "elements": "Si O O Si Si Si Si O O Si Si O Si O O O O O O Si O O Si O O O O Si O Si O Si O O O O O O Si O O O Si O Si O Si Si O Si O Si Si O O Si O O O O O O O Si O Si O O O O O O O O O Hf Hf Hf O O O Hf O Hf O Hf O Hf Hf Hf O O O Hf O O Hf Hf O O Hf Hf O O O Hf O O Hf O O Hf O O O O O Hf Hf O O Hf O O Hf O O Hf Hf O O O O O O O O O O O Hf O O O O O O O O Tm Al O Tm Al O O Tm Al O O O O Tm Al", "tags": "00011000001101010111011001100101111101110100111110001101111001001010101012121222221222212211211211212121112211121121212211221222211121121121112211111111111111111111", "positions_angstrom": [[0.76, 0.581, 6.028], [4.452, 4.374, 8.194], [8.65, 3.185, 6.917], [1.531, 9.655, 15.501], [9.013, 5.768, 10.013], [4.683, 7.5, 6.727], [5.706, 1.906, 6.12], [0.191, 9.733, 6.734], [2.17, 0.05, 5.375], [8.631, 1.666, 6.328], [6.298, 9.606, 10.673], [5.416, 0.048, 11.718], [9.533, 9.768, 7.877], [1.919, 2.271, 12.601], [4.379, 6.017, 6.114], [7.983, 3.433, 12.758], [1.183, 1.844, 6.953], [9.212, 1.285, 11.531], [8.654, 5.494, 11.565], [7.838, 1.973, 12.123], [5.341, 3.475, 5.856], [5.57, 9.863, 9.255], [7.567, 5.008, 12.68], [3.704, 10.429, 7.63], [3.813, 7.754, 8.083], [1.902, 8.208, 10.173], [10.197, 6.882, 10.085], [9.352, 4.511, 7.52], [2.787, 3.875, 6.217], [3.026, 3.4, 12.355], [4.206, 8.718, 5.737], [5.564, 0.954, 18.502], [10.165, 10.208, 9.305], [1.865, 9.987, 17.048], [6.087, 5.505, 12.289], [5.098, 7.72, 13.745], [7.197, 1.58, 5.577], [6.51, 8.321, 11.632], [3.178, 4.376, 9.3], [10.334, 5.829, 14.663], [8.646, 0.603, 7.57], [3.384, 3.979, 10.869], [1.56, 3.396, 7.164], [2.054, 3.38, 8.71], [3.162, 7.328, 9.556], [6.659, 2.163, 10.972], [0.56, 7.877, 11.066], [5.163, 1.624, 11.306], [0.784, 7.245, 12.537], [7.62, 7.162, 7.876], [9.89, 1.242, 5.334], [4.726, 0.668, 8.66], [4.369, 8.791, 14.838], [0.907, 0.419, 14.742], [8.622, 8.436, 7.873], [9.394, 10.362, 10.719], [7.639, 6.554, 9.42], [4.248, 1.531, 9.957], [4.505, 2.475, 12.561], [9.582, 4.357, 9.117], [0.354, 4.46, 6.885], [10.185, 9.218, 11.546], [4.675, 0.869, 5.4], [4.265, 4.461, 6.569], [7.398, 7.616, 16.502], [3.661, 10.243, 6.005], [2.548, 5.855, 9.285], [8.454, 5.859, 7.292], [4.253, 7.252, 10.729], [5.608, 1.663, 7.737], [7.751, 5.436, 14.248], [6.298, 7.531, 6.989], [7.858, 5.124, 19.582], [6.634, 1.465, 23.663], [10.215, 8.56, 20.027], [5.196, 1.464, 22.138], [8.94, 8.716, 16.216], [10.452, 4.959, 22.133], [6.308, 10.213, 21.851], [9.079, 4.958, 23.602], [3.782, 6.719, 21.658], [10.446, 1.464, 22.134], [0.408, 8.439, 15.405], [5.194, 8.465, 22.143], [3.78, 10.217, 21.655], [7.782, 10.212, 23.235], [9.041, 3.204, 21.65], [3.886, 6.688, 19.592], [7.784, 6.712, 23.236], [7.785, 3.209, 23.233], [6.994, 0.152, 18.726], [10.4, 4.963, 19.936], [3.823, 8.469, 23.615], [6.281, 4.541, 18.461], [5.107, 1.797, 19.798], [9.034, 6.714, 21.651], [7.945, 1.248, 16.94], [8.91, 10.029, 19.561], [1.382, 8.464, 23.662], [9.739, 1.45, 19.865], [2.532, 6.714, 23.24], [9.119, 3.36, 19.479], [6.317, 3.212, 21.842], [9.865, 3.904, 17.555], [5.864, 1.443, 16.916], [3.306, 3.125, 19.537], [1.068, 3.212, 21.842], [6.64, 4.96, 23.663], [8.973, 4.348, 15.666], [7.527, 2.752, 18.445], [0.528, 3.353, 14.851], [2.533, 3.212, 23.237], [2.79, 9.02, 14.677], [2.54, 8.091, 19.196], [1.061, 6.714, 21.849], [7.889, 8.26, 19.072], [1.059, 10.215, 21.849], [9.142, 6.776, 19.498], [2.529, 10.215, 23.239], [9.075, 8.464, 23.606], [7.401, 4.955, 16.779], [2.612, 10.036, 18.855], [3.824, 1.464, 23.612], [3.79, 3.21, 21.654], [3.363, 3.701, 16.33], [6.309, 6.715, 21.852], [1.388, 4.961, 23.663], [10.446, 8.464, 22.135], [5.2, 4.961, 22.139], [3.169, 2.12, 15.149], [4.782, 8.075, 16.202], [4.552, 3.461, 17.942], [9.031, 10.214, 21.649], [5.006, 4.864, 20.084], [2.022, 3.278, 17.853], [6.635, 8.463, 23.666], [9.367, 10.302, 17.571], [2.098, 5.296, 16.138], [1.382, 1.467, 23.664], [5.172, 8.195, 20.009], [1.002, 5.101, 18.011], [8.179, 2.564, 15.524], [3.828, 4.963, 23.608], [9.074, 1.459, 23.608], [5.27, 6.287, 17.946], [7.834, 10.025, 10.458], [2.401, 1.346, 19.647], [5.083, 4.11, 15.351], [8.745, 8.289, 14.15], [6.993, 9.508, 13.659], [1.325, 4.903, 14.531], [2.697, 4.591, 13.427], [5.976, 8.452, 18.041], [5.336, 7.057, 12.044], [7.182, 1.099, 13.323], [10.172, 6.687, 17.796], [6.026, 6.148, 15.586], [1.513, 1.967, 14.302], [7.704, 10.204, 15.653], [2.492, 5.163, 19.39], [5.135, 10.207, 14.568], [4.495, 10.242, 18.25], [5.396, 1.919, 14.732], [10.306, 7.462, 13.96]]}, "structure_after_r2SCAN": {"cell_angstrom": [10.5, 10.5, 29.0], "elements": "Si O O Si Si Si Si O O Si Si O Si O O O O O O Si O O Si O O O O Si O Si O Si O O O O O O Si O O O Si O Si O Si Si O Si O Si Si O O Si O O O O O O O Si O Si O O O O O O O O O Hf Hf Hf O O O Hf O Hf O Hf O Hf Hf Hf O O O Hf O O Hf Hf O O Hf Hf O O O Hf O O Hf O O Hf O O O O O Hf Hf O O Hf O O Hf O O Hf Hf O O O O O O O O O O O Hf O O O O O O O O Tm Al O Tm Al O O Tm Al O O O O Tm Al", "tags": "00011000001101010111011001100101111101110100111110001101111001001010101012121222221222212211211211212121112211121121212211221222211121121121112211111111111111111111", "positions_angstrom": [[0.76, 0.581, 6.028], [4.452, 4.374, 8.194], [8.65, 3.185, 6.917], [1.877, 9.305, 15.243], [9.088, 5.788, 9.961], [4.683, 7.5, 6.727], [5.706, 1.906, 6.12], [0.191, 9.733, 6.734], [2.17, 0.05, 5.375], [8.631, 1.666, 6.328], [6.396, 9.533, 10.583], [5.527, -0.052, 11.646], [9.533, 9.768, 7.877], [2.22, 2.084, 12.458], [4.379, 6.017, 6.114], [8.246, 3.302, 12.525], [1.183, 1.844, 6.953], [9.443, 1.207, 11.408], [8.874, 5.528, 11.538], [8.036, 1.833, 11.962], [5.341, 3.475, 5.856], [5.669, 9.875, 9.179], [7.794, 4.861, 12.557], [3.704, 10.429, 7.63], [3.813, 7.754, 8.083], [2.015, 8.226, 10.091], [10.264, 6.912, 9.908], [9.352, 4.511, 7.52], [2.787, 3.875, 6.217], [3.293, 3.253, 12.267], [4.206, 8.718, 5.737], [5.988, 0.556, 18.26], [10.264, 10.15, 9.254], [2.249, 9.608, 16.785], [6.319, 5.305, 12.102], [5.427, 7.393, 13.609], [7.197, 1.58, 5.577], [6.601, 8.189, 11.447], [3.198, 4.356, 9.291], [10.64, 5.495, 14.471], [8.646, 0.603, 7.57], [3.542, 3.931, 10.81], [1.56, 3.396, 7.164], [2.054, 3.38, 8.71], [3.224, 7.271, 9.54], [6.842, 2.004, 10.822], [0.684, 7.802, 10.934], [5.347, 1.52, 11.228], [1.004, 7.028, 12.3], [7.62, 7.162, 7.876], [9.89, 1.242, 5.334], [4.726, 0.668, 8.66], [4.716, 8.467, 14.68], [1.25, 0.081, 14.504], [8.622, 8.436, 7.873], [9.54, 10.259, 10.68], [7.674, 6.548, 9.42], [4.3, 1.487, 9.977], [4.785, 2.411, 12.474], [9.582, 4.357, 9.117], [0.354, 4.46, 6.885], [10.322, 9.112, 11.5], [4.675, 0.869, 5.4], [4.265, 4.461, 6.569], [7.712, 7.292, 16.277], [3.661, 10.243, 6.005], [2.541, 5.825, 9.283], [8.454, 5.859, 7.292], [4.34, 7.096, 10.673], [5.608, 1.663, 7.737], [8.0, 5.176, 14.131], [6.298, 7.531, 6.989], [8.239, 4.675, 19.37], [7.074, 1.021, 23.425], [10.62, 8.113, 19.781], [5.636, 1.02, 21.899], [9.294, 8.33, 16.003], [10.891, 4.516, 21.895], [6.748, 9.769, 21.612], [9.519, 4.514, 23.363], [4.222, 6.276, 21.42], [10.886, 1.02, 21.896], [0.75, 8.093, 15.156], [5.633, 8.021, 21.905], [4.22, 9.773, 21.416], [8.221, 9.768, 22.997], [9.48, 2.76, 21.412], [4.295, 6.25, 19.355], [8.224, 6.268, 22.997], [8.224, 2.765, 22.995], [7.405, -0.269, 18.475], [10.796, 4.54, 19.721], [4.262, 8.025, 23.377], [6.659, 4.089, 18.242], [5.537, 1.39, 19.563], [9.474, 6.27, 21.412], [8.389, 0.876, 16.71], [9.325, 9.594, 19.331], [1.822, 8.02, 23.424], [10.145, 1.018, 19.619], [2.971, 6.27, 23.001], [9.517, 2.933, 19.254], [6.757, 2.768, 21.604], [10.234, 3.502, 17.349], [6.297, 1.064, 16.692], [3.696, 2.684, 19.327], [1.507, 2.768, 21.604], [7.08, 4.516, 23.425], [9.301, 4.028, 15.504], [7.921, 2.33, 18.233], [0.919, 3.03, 14.755], [2.973, 2.768, 22.998], [3.146, 8.7, 14.416], [2.961, 7.648, 18.903], [1.5, 6.27, 21.611], [8.279, 7.845, 18.846], [1.498, 9.771, 21.61], [9.491, 6.347, 19.274], [2.969, 9.771, 23.001], [9.514, 8.02, 23.367], [7.752, 4.612, 16.605], [3.016, 9.597, 18.579], [4.264, 1.02, 23.373], [4.229, 2.766, 21.416], [3.669, 3.325, 16.148], [6.749, 6.271, 21.613], [1.827, 4.517, 23.424], [10.885, 8.021, 21.897], [5.64, 4.517, 21.9], [3.514, 1.748, 14.961], [5.053, 7.722, 16.052], [4.9, 3.02, 17.716], [9.47, 9.771, 21.41], [5.418, 4.427, 19.85], [2.358, 2.876, 17.673], [7.074, 8.019, 23.427], [9.773, 9.884, 17.343], [2.444, 4.974, 16.031], [1.822, 1.023, 23.426], [5.576, 7.76, 19.79], [1.377, 4.704, 17.861], [8.553, 2.233, 15.317], [4.268, 4.519, 23.369], [9.514, 1.015, 23.37], [5.647, 5.869, 17.722], [7.961, 9.937, 10.483], [2.826, 0.89, 19.404], [5.408, 3.752, 15.215], [9.035, 7.91, 13.947], [7.371, 9.236, 13.457], [1.642, 4.608, 14.454], [3.018, 4.4, 13.38], [6.343, 8.084, 17.838], [5.534, 6.847, 11.882], [7.422, 0.911, 13.145], [10.499, 6.245, 17.56], [6.29, 5.82, 15.444], [1.859, 1.649, 14.135], [8.151, 9.882, 15.394], [2.896, 4.731, 19.216], [5.534, 9.856, 14.446], [4.903, 9.857, 18.006], [5.75, 1.604, 14.585], [10.586, 7.11, 13.749]]}, "notes_on_the_results": {"known_limit": "Where our DFT code holds a lanthanide's 4f shell in the core, it uses pslibrary's PAW files with an added f projector. That projector was set by agreement with VASP, so a repeat in VASP isn't wholly independent. "}, "run_times": ["melt and quench of 2 cells with the learned potential PET-MAD, 64 runs (164 atoms): 3,037 to 5,929 s each on 4 vCPUs (AMD EPYC, Intel Xeon).", "r²SCAN relaxation in our DFT code, 127 runs (164 atoms): 94 to 840 s each on 16 vCPUs (AMD EPYC, Intel Xeon).", "HSE06 single point in our DFT code, 4 runs (164 atoms): 530 to 1,198 s each on 16 vCPUs (AMD EPYC, Intel Xeon)."]}